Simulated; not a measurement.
{"formula": "TlVAsI6", "space_group": "P312", "property": "electric field gradients and quadrupole couplings", "method": {"name": "r²SCAN+U+rVV10 (U = 1 eV on V)", "program": "dft", "known_error": "In our tests on 74 crystals, none a known magnet or with a U, 83 quadrupole couplings lay typically 10% from the measured ones, but small ones can be far off, and in four salts with nearly degenerate d orbitals Fe's Mössbauer splittings were mostly 1.6 to 3 times too large."}, "notes": ["The gradients are for atoms at rest. Vzz is the tensor's principal value of largest size. A coupling is the size of eQVzz/h, for the isotope's tabulated quadrupole moment Q (Stone, IAEA, INDC(NDS)-0833, 2021).", "Spin–orbit coupling is left out, which can move the gradients at and beside Tl and I. In our tests it moved some heavy elements' by next to nothing, and Bi's in Bi₂Se₃ by over half.", "We haven't compared a gradient at Tl with measurement, so the known error doesn't cover it.", "The gradients are those of the magnetic state, whose order, uneven filling of the orbitals or slight distortion can give a site a gradient or an asymmetry that the structure's symmetry forbids. Where it makes a site's atoms differ, the largest is given. An NQR line leaves out the hyperfine field of that order, which would split it.", "The remaining notes are on the crystal's structure and ground state.", "In our tests on five chlorides and bromides, the gap in r²SCAN with a U was up to 1.5 eV too narrow.", "With spin–orbit coupling a gap in r²SCAN+U+rVV10 is usually too narrow, so it needn't be nearer the real one than the gap without.", "r²SCAN+U+rVV10 can choose the wrong magnetic order, or give one to a crystal that really has none."], "caution": "Some of these results are doubtful; see the notes after them.", "structure": {"cell": {"a": 7.361, "c": 7.405}, "sites": [["Tl", "1a", 0, 0, 0], ["V", "1d", "1/3", "2/3", 0.5], ["As", "1f", "2/3", "1/3", 0.5], ["I", "6l", 0.0021, 0.3688, 0.7229]], "relaxed_in": "r²SCAN+U+rVV10 (U = 1 eV on V)", "starting_structure": "a calculated one from the Alexandria database"}, "values": {"sites": {"Tl": {"Vzz_1e21_V_per_m2": -3.67, "asymmetry": 0.0}, "V": {"Vzz_1e21_V_per_m2": 0.25, "asymmetry": 0.0, "isotope": "51V", "quadrupole_coupling_size_MHz": 0.311, "highest_NQR_line_MHz": 0.067}, "As": {"Vzz_1e21_V_per_m2": 1.19, "asymmetry": 0.15, "isotope": "75As", "quadrupole_coupling_size_MHz": 8.95, "highest_NQR_line_MHz": 4.49}, "I": {"Vzz_1e21_V_per_m2": 39.9, "asymmetry": 0.9, "Vzz_axis": "towards a neighbouring As", "isotope": "127I", "quadrupole_coupling_size_MHz": 663, "highest_NQR_line_MHz": 178}}}, "ground_state": {"method": "r²SCAN+U+rVV10", "program": "dft", "energy_above_hull_meV_per_atom": 49, "magnetic_order": "antiferromagnetic"}, "notes_on_the_results": {"notes": ["By Löwdin's projections, I's p orbital along the axis of Vzz holds 1.54 electrons, and the two across it 1.85 each on average. These counts move charge from anions to cations, so they compare only between sites with like neighbours, and to about 0.03 electron. In our tests such counts followed large changes of a gradient, but not always those of about 10%.", "Where the asymmetry is near 1, Vzz's sign and axis say little.", "The remaining notes are on the crystal's structure and ground state.", "The spins lie 7.4 Å or more apart and hardly couple, so they would be paramagnetic at all but the lowest temperatures.", "The ground state's band edges weren't searched for again with spin–orbit coupling, so its gap with that may be too wide."]}, "run_times": {"this_property": ["r²SCAN+U+rVV10 single point with electric field gradients (18 atoms, 96 k-points, spin-polarised): 1.7 min on 16 vCPUs (Intel Xeon).", "r²SCAN+U+rVV10 single point (18 atoms, 96 k-points, spin-polarised): 2.7 min on 16 vCPUs (Intel Xeon).", "Together these used 71 vCPU-minutes."]}}